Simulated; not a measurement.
{"formula": "SrPtZn2Sn", "space_group": "Imm2", "property": "orbital make-up of the electronic states", "method": {"name": "r²SCAN, with Löwdin's projections of the states", "program": "our DFT code", "known_error": "In our tests on 61 crystals, our DFT code and VASP agreed within 0.05 eV on a centre and 1 point on a share nine times in ten, but another choice of orbitals often changes a share by 10 to 60% of itself, and typically moves a centre by 0.1 eV, or by 0.3 for an early metal's d and 0.7 for a metal's p."}, "notes": ["Our DFT code projects the states on free atoms' orbitals, made orthogonal by Löwdin's method, and our own script averages over energy, so counts and shares are approximate.", "A shell's centre is the mean energy of the middle 80% of its filled states, over all its element's atoms, and its marks are the means around their 10% and 90% points. Its count includes its share of the bonds, so a formally empty shell has one too.", "In our tests against measurement (in arXiv:1505.05245 and arXiv:2007.11150), r²SCAN put the d states of Zn and Cd 1.6 to 3.2 eV too high.", "Energies are from the Fermi level, and states are counted down to −12 eV, or −17 for Zn 3d, Sn 5s and Sn 5p. A shell may have gaps between its marks, so its centre is a mean and needn't be a level. Weight in a distant band can pull a mark far out, and the centre too.", "Densities of states are of both spins, and are converged to about 5%, except beside narrow peaks and in dips. Those at the Fermi level are averaged over about 0.1 eV, so beside a steep edge they take in its tail.", "The rest of the states lies in shells that aren't named, such as most elements' outer s, or in no orbital, as between the atoms. Most metals' empty p shells aren't projected on, so their neighbours' counts and shares take in part of that weight.", "The empty d shell of Sr is projected on for the shares, and not for the counts.", "The d shell of Sr is wide enough to take in part of the neighbours' states, so its weight at the Fermi level can be too high.", "These states are calculated without spin–orbit coupling, which would split Pt 5d and Sn 5p."], "structure": {"cell": {"a": 4.411, "b": 4.473, "c": 11.07}, "sites": [["Sr", "2a", 0, 0, 0], ["Pt", "2a", 0, 0, 0.3828], ["Zn", "2a", 0, 0, 0.6083], ["Zn", "2b", 0, 0.5, 0.7605], ["Sn", "2b", 0, 0.5, 0.2507]], "relaxed_in": "r²SCAN", "starting_structure": "a calculated one from the Alexandria database"}, "values": {"filled_shells": {"Pt 5d": {"electrons_per_atom": 9.3, "centre_eV": -3.23, "lower_mark_eV": -4.8, "upper_mark_eV": -1.8}, "Zn 3d": {"electrons_per_atom": 10.0, "centre_eV": -7.4, "lower_mark_eV": -7.6, "upper_mark_eV": -7.1}, "Sn 5s": {"electrons_per_atom": 1.7, "centre_eV": -7.6, "lower_mark_eV": -9.5, "upper_mark_eV": -2.4}, "Sn 5p": {"electrons_per_atom": 3.6, "centre_eV": -2.99, "lower_mark_eV": -6.4, "upper_mark_eV": -0.5}}, "states_at_the_fermi_level_per_eV_per_atom": 0.48, "mean_states_per_eV_per_atom_in_ranges_from_the_fermi_level": {"−1.5 to 0 eV": 0.45, "−0.3 to 0 eV": 0.47, "0 to 0.3 eV": 0.45, "0 to 1.5 eV": 0.37}, "shares_at_the_fermi_level_percent": {"Sr 4d": 29, "Sn 5p": 24, "Pt 5d": 11, "Sn 5s": 2, "Zn 3d": 1, "the rest": 33}, "states_at_the_fermi_level_per_eV_per_atom_of_its_element": {"Sr 4d": 0.7, "Pt 5d": 0.27, "Zn 3d": 0.011, "Sn 5s": 0.04, "Sn 5p": 0.58}}, "ground_state": {"method": "r²SCAN", "program": "our DFT code", "energy_above_hull_meV_per_atom": 79, "magnetic_order": "none"}, "notes_on_the_results": {"notes": ["Within 1.5 eV of the Fermi level the density of states, per eV and atom and averaged over about 0.1 eV, is highest (0.55) at −1.40 eV. Within 1.5 eV of the Fermi level it is lowest (0.29) at the upper end of that range."]}, "run_times": {"this_property": ["Our DFT code, r²SCAN single point with density of states, 2 runs (5 atoms, 9×9×9 k-mesh, 16×16×16 k-mesh for the density of states): 30 s each on 16 vCPUs (AMD EPYC).", "Of these, the runs added for the analysis of the shells (methods run: r²SCAN) used 8.0 vCPU-minutes.", "Of these, the runs added for the analysis of the Fermi level (methods run: r²SCAN) used 8.0 vCPU-minutes.", "A calculation may also rest on runs that weren't added for it."]}}